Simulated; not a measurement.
{"formula": "Sr8N4S", "space_group": "F-43m", "property": "surface energy and band edges", "of": {"face": "(3 1 1)", "terminations": ["half a plane of Sr, with N at 0.69 Å, 2 Sr at 1.34 Å, Sr at 1.48 Å and Sr at 1.84 Å beneath it as cut", "half a plane of Sr, with Sr at 0.10 Å and Sr at 0.44 Å beneath it as cut"]}, "method": {"name": "r²SCAN+rVV10 on a slab, with HSE06 for the band edges that are marked so", "program": "dft", "known_error": "In our tests on ten faces, ionisation energies were on average 0.4 eV off in HSE06 and 0.8 in r²SCAN, and up to 1.1 and 1.7 too low (MgO), and seven faces' affinities 0.3 and 0.4 eV off on average, and up to 0.9 and 1.2; the surface energy is untested."}, "notes": ["The band edges given are the crystal's own.", "The surface stress is rough: in our test on one face of a metal, it went from 0.8 to 1.9 N/m with the mesh and the thickness.", "The cut leaves half of one plane on each side, and a face that ends in a whole plane can have very different values.", "The cut breaks 7.6 Sr–N (2.62 to 2.64 Å) and 1.0 Sr–S (2.80 Å) bonds per nm², for the two new faces together.", "The slab's two sides differ, so its energy and stress are their means, and any pair of numbers is in the order of the terminations.", "The slab is bare and stoichiometric. A learned potential (PET-OMat) chose its cut and starting positions, from which r²SCAN+rVV10 relaxed it, with its middle held. A reconstruction may have been missed."], "caution": "Some of these results are doubtful; see the notes after them.", "structure": {"cell": {"a": 11.255}, "sites": [["Sr", "16e", 0.1434, 0.1434, 0.1434], ["Sr", "16e", 0.6088, 0.6088, 0.6088], ["N", "16e", 0.3766, 0.3766, 0.3766], ["S", "4a", 0, 0, 0]], "relaxed_in": "r²SCAN+rVV10", "starting_structure": "a calculated one from the Alexandria database", "slab": {"atoms": 78, "thickness_A": 20.4, "surface_cell": {"a": 7.96, "b": 13.78, "gamma": 106.8}}}, "values": {"mean_surface_energy_J_per_m2": 0.61, "ionisation_energy_eV": [2.5, 2.36], "electron_affinity_eV": [1.7, 1.57], "ionisation_energy_hse06_eV": [2.44, 2.4], "electron_affinity_hse06_eV": [1.37, 1.34], "work_function_eV": [2.33, 2.2], "mean_tensile_surface_stress_averaged_over_directions_N_per_m": 1.0, "outer_atoms_move_out_from_slab_middle_A": [{"Sr": -0.24}, {"Sr": 0.17}]}, "ground_state": {"method": "r²SCAN+rVV10", "program": "dft", "energy_above_hull_meV_per_atom": 70, "magnetic_order": "none"}, "notes_on_the_results": {"notes": ["Those differ slightly, which adds to the error of any difference between the runs, and can by itself fail a check.", "Relaxing moves Sr atoms by up to 1.4 Å, so the values are of a face that has rearranged, and may no longer end as it was cut.", "The slab has no gap, because its faces have states of their own or charge passes between them. Moments or a larger reconstruction could open a gap and lower the energy.", "HSE06 was run on a mesh that is coarse for a slab with no gap, so its band edges are less sure.", "Another cut of this face gives 0.65 J/m², as the mean of its two sides.", "The remaining notes are on the crystal's structure and ground state.", "At its size, the gap in r²SCAN+rVV10 is typically 20 to 40% too narrow, by our tests, and can be under half the real one."]}, "run_times": {"this_property": ["The learned potential PET-OMat, first guess at the structure, which DFT may not use (13 atoms): 7 s on 4 vCPUs (Intel Xeon).", "The learned potential PET-OMat, screening and relaxations of candidate slabs, 3 runs (at most 128 atoms): from 86 s (1 face) to 6.0 min (7 faces) on 16 vCPUs (AMD EPYC), summing to 11 min.", "r²SCAN+rVV10 relaxation in a fixed cell, 11 runs (cell with vacuum): from 14 s (26 atoms, 9 k-points, 4 steps) to 4.4 min (52 atoms, 15 k-points, 4 steps) on 16 vCPUs, summing to 18 min.", "r²SCAN+rVV10 single point, 18 runs: from 19 s (26 atoms, 49 k-points, cell with vacuum) to 4.2 min (78 atoms, 28 k-points, cell with vacuum) on 16 vCPUs, summing to 32 min.", "r²SCAN+rVV10 single point, 3 runs: from 23 s (26 atoms, 9 k-points, cell with vacuum) to 72 s (13 atoms, 160 k-points) on 4 vCPUs (Intel Xeon), summing to 2.6 min.", "r²SCAN+rVV10 single point (39 atoms, 49 k-points, cell with vacuum): 60 s on 16 vCPUs (AMD EPYC).", "HSE06 single point with band energies (13 atoms, 4×4×4 k-mesh, bands at 2 k-points): 38 s on 16 vCPUs (AMD EPYC).", "r²SCAN+rVV10 single point with band energies (13 atoms, 4×4×4 k-mesh, bands at 1 k-point): 11 s on 4 vCPUs (Intel Xeon).", "r²SCAN+rVV10 single point with band energies (78 atoms, 28 k-points, bands at 15 k-points, cell with vacuum): 5.3 min on 16 vCPUs (AMD EPYC).", "HSE06 single point (26 atoms, 9 k-points, cell with vacuum): 7.8 min on 16 vCPUs (Intel Xeon).", "HSE06 single point, 2 runs (52 atoms, cell with vacuum): 2.2 min (6 k-points) and 3.1 min (9 k-points) on 16 vCPUs (AMD EPYC).", "Together these used 22 vCPU-hours.", "These runs were for 4 cuts of its faces together."]}}